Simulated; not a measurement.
{"material": "Sr on N-terminated diamond(110)", "family": "contacts to diamond", "design": {"semiconductor": "diamond", "face": "(110)", "contact": "Sr", "termination": "N"}, "name": "Sr on N-terminated diamond(110)", "semiconductor": "diamond", "semiconductor_face": "(110)", "contact": "Sr", "contact_structure": "fcc", "contact_space_group": "Fm-3m", "spin": "none, so any magnetic order is left out", "terminating_element": "N", "segregated_element": null, "method": "Periodic cells of alternating semiconductor and contact, each with two interfaces and its own orientation of the contact, which takes the strain. The learned potential PET-MAD chose each cell's endings and arrangement. Our DFT code then relaxed all but the semiconductor's middle in r²SCAN (PAW, 480 eV). A barrier joins r²SCAN's Fermi level to the bulk's HSE06 band edges through the electrostatic potential in that middle, with spin–orbit coupling in the valence edge. It and the interface energy are means of the cell's two interfaces. The interface energy is against the bulk semiconductor and the strained contact, whose strain energy is the learned potential's, at the chemical potentials given, which are in the middle of any range that is left free, and against the pure element for any added atoms. That with no reservoir has each cell at the potentials that favour it least, of those that the two crystals allow. A relaxation has settled once its forces are under 0.12 eV/Å and the next step promises under 0.03 eV, or once they are under 0.35 eV/Å and two steps have gained under 0.03 eV.", "check_against_measurements": {"summary": "This method failed its comparison with measurements on such contacts. Against published hole barriers of 38 contacts on bare or terminated diamond, it was 0.62 eV off (root mean square), and 0.31 eV too high on average. The difference between two contacts or terminations was 0.66 eV off, which ties with the 0.67 eV of predicting none. Compounds and interface energies are unchecked. That comparison came before terminated faces were made to keep their order, and a rerun of most of those cases was no better. The calculated gap is 5.30 eV, against a measured 5.47 (as quoted by Baumann and Nemanich, Journal of Applied Physics 83, 2072, 1998). So these values are this method's, and aren't known to be a real contact's.", "properties": {}}, "notes": ["with one cell, the barrier is that of the arrangement found, and another search could give a different one", "every interface is clean and at 0 K; the search lets the outer 3 to 4 Å of each crystal mix, which for a reactive metal can take up most or all of the contact, as that may be only 11 Å thick", "the search is short and can miss the lowest arrangement, and the barriers have no image lowering or band bending", "the k-mesh is shifted to leave out the zone's centre, so states at a band's very edge aren't sampled; a negative barrier means that the Fermi level lies in the band, and its size is rough", "VASP supplied the band edges' small steps from the k-mesh to the true extrema, and the spin–orbit shift", "each face has one terminating atom for each of its outer atoms, and the search favoured arrangements that keep that layer on it under the contact"], "caution": "Some of these results are doubtful; see the notes after them.", "electron_barrier_eV": 2.51, "hole_barrier_eV": 2.79, "hse06_band_gap_eV": 5.3, "interface_energy_J_per_m2": 4.18, "interface_energy_with_no_reservoir_J_per_m2": 4.18, "values_are": "means over the cells", "cells_without_a_result": 0, "barrier_standard_error_eV": 0.17, "barrier_standard_error_is": "from the 0.17 eV by which such a contact's cells usually scatter", "chemical_potentials_against_the_elements_eV": {"C": 0.0, "Sr": 0.0}, "cells": [{"contact_face": "(110)", "contact_strains_percent": [1.1, 1.1], "area_angstrom2": 26.9, "formula": "C84N12Sr5", "electron_barrier_eV": 2.51, "hole_barrier_eV": 2.79, "interface_energy_J_per_m2": 4.18, "k_mesh": [6, 4, 1], "largest_force_eV_per_angstrom": 0.188, "relaxation_settled": true, "thickest_mixed_layer_angstrom": 0.0, "contact_atoms": 5, "contact_atoms_over_3.6_angstrom_from_the_semiconductors": 1, "structure_from_the_learned_potential": {"lattice_angstrom": [[2.518, 3.561, 0.0], [-5.035, 3.561, 0.0], [-4.793, -1.673, 29.702]], "species": ["Sr", "N", "N", "N", "N", "N", "N", "C", "C", "C", "C", "C", "C", "C", "C", "C", "C", "C", "C", "C", "C", "C", "C", "C", "C", "C", "C", "C", "C", "C", "C", "C", "C", "C", "C", "C", "C", "C", "C", "C", "C", "C", "C", "C", "C", "C", "C", "C", "C", "C", "C", "C", "C", "C", "C", "C", "C", "C", "C", "C", "C", "C", "C", "C", "C", "C", "C", "C", "C", "C", "C", "C", "C", "C", "C", "C", "C", "C", "C", "C", "C", "C", "C", "C", "C", "C", "C", "C", "C", "C", "C", "N", "N", "N", "N", "N", "N", "Sr", "Sr", "Sr", "Sr"], "cartesian_positions_angstrom": [[-2.462, 5.588, -12.526], [-2.805, 3.419, -10.727], [-1.042, 0.994, -10.656], [-0.998, 4.508, -10.657], [-0.228, 3.508, -10.646], [-3.783, 4.382, -10.618], [-0.033, 0.088, -10.598], [-2.55, 2.666, -9.467], [-1.235, 1.784, -9.445], [-3.775, 5.357, -9.441], [-2.512, 6.224, -9.431], [-1.238, 5.306, -9.419], [-0.016, 2.701, -9.418], [-2.525, 3.559, -8.194], [-1.255, 0.896, -8.174], [-1.264, 4.437, -8.172], [-2.509, 7.12, -8.166], [0.006, 3.567, -8.174], [-3.775, 4.464, -8.176], [-2.523, 2.671, -6.921], [-1.257, 1.794, -6.918], [0.005, 2.678, -6.912], [-2.518, 6.236, -6.909], [-1.265, 5.341, -6.919], [-3.776, 5.345, -6.91], [-2.516, 3.571, -5.663], [1.257, 4.458, -5.662], [-3.781, 4.45, -5.656], [0.004, 3.566, -5.657], [-1.254, 4.454, -5.66], [-2.525, 7.128, -5.653], [-1.256, 5.342, -4.399], [-1.262, 1.784, -4.403], [1.256, 1.784, -4.4], [-2.519, 2.673, -4.408], [-0.004, 2.671, -4.404], [-2.516, 6.228, -4.403], [-2.518, 3.561, -3.147], [-1.259, 4.451, -3.147], [-2.518, 7.121, -3.147], [-3.777, 4.451, -3.147], [0.0, 3.561, -3.147], [-1.259, 0.89, -3.147], [-1.259, 5.341, -1.888], [-2.518, 2.67, -1.888], [-3.777, 5.341, -1.888], [-2.518, 6.231, -1.888], [-1.259, 1.78, -1.888], [0.0, 2.67, -1.888], [-2.518, 3.561, -0.629], [-1.259, 4.451, -0.629], [-2.518, 7.121, -0.629], [-3.777, 4.451, -0.629], [0.0, 3.561, -0.629], [1.259, 4.451, -0.629], [-1.259, 5.341, 0.629], [-2.518, 2.67, 0.629], [-3.777, 5.341, 0.629], [-2.518, 6.231, 0.629], [-1.259, 1.78, 0.629], [0.0, 2.67, 0.629], [-2.518, 3.561, 1.888], [-1.259, 4.451, 1.888], [-2.518, 7.121, 1.888], [-3.777, 4.451, 1.888], [0.0, 3.561, 1.888], [1.259, 4.451, 1.888], [-1.259, 5.341, 3.147], [-2.518, 2.67, 3.147], [-3.777, 5.341, 3.147], [-2.518, 6.231, 3.147], [-1.259, 1.78, 3.147], [0.0, 2.67, 3.147], [-0.004, 3.558, 4.4], [-3.775, 4.448, 4.403], [1.256, 4.447, 4.396], [0.0, 0.001, 4.401], [-1.26, 4.451, 4.404], [-2.516, 3.555, 4.417], [-0.001, 2.673, 5.656], [-2.526, 6.222, 5.656], [-1.256, 1.771, 5.661], [-3.78, 5.331, 5.671], [-1.261, 5.345, 5.667], [-2.517, 2.662, 5.69], [-2.505, 7.087, 6.906], [-1.284, 4.478, 6.915], [1.258, 4.442, 6.933], [-0.001, 3.567, 6.924], [-3.806, 4.448, 6.944], [-2.492, 3.563, 6.964], [0.021, 2.59, 8.091], [-1.267, 1.854, 8.12], [-2.302, 6.29, 8.142], [1.024, 1.68, 8.154], [-1.531, 5.287, 8.149], [-2.247, 2.808, 8.223], [-0.056, 4.199, 10.027], [-3.77, 3.903, 10.222], [-1.132, 2.28, 13.604], [-6.058, 0.649, 16.974]]}, "structure_relaxed_in_r2scan": {"lattice_angstrom": [[2.518, 3.561, 0.0], [-5.035, 3.561, 0.0], [-4.691, -1.604, 29.632]], "species": ["Sr", "N", "N", "N", "N", "N", "N", "C", "C", "C", "C", "C", "C", "C", "C", "C", "C", "C", "C", "C", "C", "C", "C", "C", "C", "C", "C", "C", "C", "C", "C", "C", "C", "C", "C", "C", "C", "C", "C", "C", "C", "C", "C", "C", "C", "C", "C", "C", "C", "C", "C", "C", "C", "C", "C", "C", "C", "C", "C", "C", "C", "C", "C", "C", "C", "C", "C", "C", "C", "C", "C", "C", "C", "C", "C", "C", "C", "C", "C", "C", "C", "C", "C", "C", "C", "C", "C", "C", "C", "C", "C", "N", "N", "N", "N", "N", "N", "Sr", "Sr", "Sr", "Sr"], "cartesian_positions_angstrom": [[-2.466, 5.54, -12.505], [-2.831, 3.39, -10.773], [-1.042, 0.979, -10.645], [-0.996, 4.514, -10.683], [-0.2, 3.528, -10.672], [-3.801, 4.373, -10.638], [-0.026, 0.068, -10.594], [-2.556, 2.672, -9.49], [-1.23, 1.786, -9.453], [-3.777, 5.34, -9.451], [-2.517, 6.22, -9.438], [-1.225, 5.313, -9.433], [-0.018, 2.701, -9.432], [-2.517, 3.563, -8.205], [-1.257, 0.9, -8.177], [-1.263, 4.444, -8.183], [-2.518, 7.111, -8.172], [0.006, 3.571, -8.178], [-3.777, 4.455, -8.181], [-2.518, 2.668, -6.936], [-1.256, 1.786, -6.922], [0.003, 2.675, -6.921], [-2.518, 6.23, -6.915], [-1.26, 5.34, -6.923], [-3.779, 5.342, -6.92], [-2.519, 3.557, -5.669], [1.26, 4.452, -5.664], [-3.774, 4.451, -5.665], [-0.001, 3.563, -5.664], [-1.262, 4.45, -5.666], [-2.515, 7.121, -5.661], [-1.26, 5.34, -4.406], [-1.258, 1.78, -4.406], [1.259, 1.78, -4.406], [-2.517, 2.668, -4.407], [-0.0, 2.671, -4.406], [-2.518, 6.231, -4.404], [-2.518, 3.561, -3.147], [-1.259, 4.451, -3.147], [-2.518, 7.121, -3.147], [-3.777, 4.451, -3.147], [0.0, 3.561, -3.147], [-1.259, 0.89, -3.147], [-1.259, 5.341, -1.888], [-2.518, 2.67, -1.888], [-3.777, 5.341, -1.888], [-2.518, 6.231, -1.888], [-1.259, 1.78, -1.888], [0.0, 2.67, -1.888], [-2.518, 3.561, -0.629], [-1.259, 4.451, -0.629], [-2.518, 7.121, -0.629], [-3.777, 4.451, -0.629], [0.0, 3.561, -0.629], [1.259, 4.451, -0.629], [-1.259, 5.341, 0.629], [-2.518, 2.67, 0.629], [-3.777, 5.341, 0.629], [-2.518, 6.231, 0.629], [-1.259, 1.78, 0.629], [0.0, 2.67, 0.629], [-2.518, 3.561, 1.888], [-1.259, 4.451, 1.888], [-2.518, 7.121, 1.888], [-3.777, 4.451, 1.888], [0.0, 3.561, 1.888], [1.259, 4.451, 1.888], [-1.259, 5.341, 3.147], [-2.518, 2.67, 3.147], [-3.777, 5.341, 3.147], [-2.518, 6.231, 3.147], [-1.259, 1.78, 3.147], [0.0, 2.67, 3.147], [-0.002, 3.561, 4.4], [-3.776, 4.449, 4.408], [1.258, 4.451, 4.402], [-0.002, -0.0, 4.403], [-1.258, 4.453, 4.408], [-2.516, 3.562, 4.415], [0.001, 2.683, 5.659], [-2.523, 6.225, 5.659], [-1.259, 1.778, 5.661], [-3.777, 5.336, 5.663], [-1.254, 5.352, 5.666], [-2.517, 2.672, 5.689], [-2.499, 7.092, 6.914], [-1.291, 4.482, 6.916], [1.264, 4.459, 6.934], [0.003, 3.578, 6.922], [-3.806, 4.448, 6.937], [-2.478, 3.565, 6.974], [0.026, 2.606, 8.077], [-1.235, 1.862, 8.124], [-2.317, 6.267, 8.155], [1.044, 1.697, 8.129], [-1.521, 5.28, 8.165], [-2.203, 2.847, 8.257], [-0.058, 4.251, 9.989], [-3.724, 3.996, 10.244], [-1.09, 2.307, 13.557], [-6.013, 0.627, 16.871]]}}], "notes_on_the_results": {"notes": ["in cell 1 the thin contact has sheared, changed its structure or lost its order, as most atoms in its middle have left its crystal's sites, and the interface energy includes what that gained"]}, "run_times": ["structure search with the learned potential PET-MAD (101 atoms): 524 s on 16 vCPUs (Intel Xeon).", "r²SCAN relaxation in our DFT code (101 atoms): 98 s on 16 vCPUs (Intel Xeon).", "r²SCAN single point in our DFT code (101 atoms): 116 s on 16 vCPUs (Intel Xeon)."]}